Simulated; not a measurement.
{"material": "amorphous SiO₂/largely crystalline HfO₂ with an oxide layer of 75% Pb and 25% Ta", "family": "dipole layers between amorphous silica and largely crystalline hafnia", "design": {"dopant": "Pb", "codopant": "Ta", "share": 25}, "added_cations_1e14_per_cm2": {"Pb": 5.44, "Ta": 1.81}, "method": "Learned potentials made this structure. NEP89 quenched the two films, and PET-MAD relaxed them, and then, with every mass set to 25 u, melted the middle of the stack at 5000 K, held it at 3200 K for 4.5 ps, cooled it to 1400 K in 9 ps and then to 100 K, and relaxed it. r²SCAN at 500 eV (PAW, Γ point, dipole correction) then relaxed it for up to 12 steps, towards 0.12 eV/Å. Atoms tagged 0 stayed where the potentials put them, and those tagged 2 moved as one body. The undoped stacks' and crystalline oxides' values were calculated beforehand in the DFT code, with the same PAW files. A threshold shift is the vacuum step of a blank, which is the same stack with a layer of HfO₂, less this stack's.", "check_against_measurements": "This method missed its check: for six elements, differences between mean shifts were 0.32 V off, where 0.25 was allowed and predicting no change gives 0.44. That supports a large change's direction, and not its size. The other quantities are unchecked. No measured shift was compared for Pb.", "limits": "There is no silicon channel, gate metal or fixed charge, and the layer was put at the interface by hand. The potentials have no explicit long-range electrostatics. PET-MAD's energies favour large dipoles more than r²SCAN's do, so it probably exaggerates differences between layers. The slab's free faces can set its gap. The melt's height is fixed by an assumed volume for each oxide, which the added thickness mostly repeats.", "note": "This is one small glass. Its step scatters from glass to glass by 0.6 to 1.2 V, depending on the layer, so only the mean of many is a prediction. A state's shares are as the DFT code divides it among the atoms, and another division would give other shares.", "zero_of_the_shifts": "The blank only adds HfO₂ to HfO₂, which should shift nothing, yet its vacuum step lies 0.26 ± 0.05 V from that of the stack with no layer, for an unknown cause. So the zero of these shifts is unsure by about that much, and those from the blank were mostly more negative than the measured ones.", "threshold_shift_of_all_cells_V": {"mean": -0.718, "standard_error": 0.073, "cells": 128, "mean_from_the_stack_with_no_layer": -0.453}, "r2SCAN": {"vacuum_step_hafnia_less_silica_eV": -0.784, "slab_gap_eV": 3.897, "highest_filled_state_shares": {"Si": 0.0, "O": 0.83, "Hf": 0.04, "Pb": 0.13, "Ta": 0.0}, "lowest_empty_state_shares": {"Si": 0.01, "O": 0.42, "Hf": 0.06, "Pb": 0.46, "Ta": 0.04}, "threshold_shift_V": -1.308, "largest_force_left_eV_per_angstrom": 0.111, "dopants": {"Pb": {"effective_coordination_number": 3.18, "oxygen_bond_angstrom": 2.311, "share_of_its_oxygens_on_Si": 0.19, "share_of_its_oxygens_on_Hf": 0.75}, "Ta": {"effective_coordination_number": 4.66, "oxygen_bond_angstrom": 1.902, "share_of_its_oxygens_on_Si": 0.1, "share_of_its_oxygens_on_Hf": 0.8}}, "Si_O_Si_bridges": 45, "oxygens_on_one_Si": 6, "O_O_bonds": 0}, "structure_from_the_learned_potentials": {"cell_angstrom": [10.5, 10.5, 30.0], "elements": "Si O Si Si Si O O O O Si O O Si O O O O O Si O O Si O O Si Si O Si O Si O O O O Si O O Si O Si O O O Si Si O Si Si Si O Si O O O Si O O O O O O O O Si O O O O O Si O O O Hf Hf Hf Hf Hf Hf O Hf O Hf O O O O O Hf Hf O O O O Hf O O O Hf O O O O O Hf O O O O Hf Hf Hf Hf O O O O O O O O Hf O Hf O O O Hf O O O O Hf O O O O Hf O Hf O O Hf O O O O O O O O Pb Pb O O Ta O Pb Pb Ta Pb Pb O", "tags": "1111011000111011111000110010011000100100011110010011110001100100001101111212212111112121222112222111121212112122121122111121122111221122222212221111111111111111111", "positions_angstrom": [[8.206, 8.828, 11.881], [9.172, 10.074, 12.232], [5.362, 8.685, 11.113], [2.25, 7.223, 9.65], [8.864, 7.868, 6.524], [10.319, 1.928, 11.935], [1.62, 5.87, 10.33], [5.533, 2.681, 6.861], [7.373, 4.471, 6.221], [2.384, 2.802, 9.077], [6.247, 0.651, 16.017], [9.208, 3.86, 10.482], [4.863, 4.648, 11.897], [10.433, 10.126, 8.752], [4.4, 9.758, 10.374], [8.762, 1.097, 10.0], [8.607, 8.358, 10.402], [3.31, 1.71, 9.88], [7.639, 7.453, 9.48], [9.747, 3.645, 5.572], [7.304, 3.575, 8.665], [9.928, 2.061, 5.952], [5.248, 5.631, 13.082], [8.453, 7.553, 12.841], [4.35, 5.27, 8.981], [6.373, 3.944, 7.372], [2.192, 8.268, 10.903], [0.784, 9.171, 7.74], [3.167, 4.187, 8.862], [1.959, 5.257, 11.81], [0.672, 4.36, 12.208], [6.188, 0.344, 5.842], [8.029, 0.079, 7.688], [1.421, 7.861, 8.425], [0.067, 3.313, 11.134], [2.064, 2.247, 7.613], [4.922, 0.519, 8.195], [6.172, 1.815, 12.153], [10.311, 8.581, 6.603], [8.949, 4.845, 6.354], [3.718, 6.763, 9.06], [2.247, 6.465, 12.831], [6.644, 9.291, 11.937], [8.5, 4.532, 9.211], [4.598, 0.73, 9.756], [1.906, 10.106, 7.057], [2.13, 1.106, 6.48], [9.006, 1.054, 11.6], [5.07, 1.144, 6.695], [5.334, 5.141, 7.712], [5.586, 1.743, 15.025], [4.357, 8.04, 12.217], [5.809, 1.296, 10.664], [7.869, 5.896, 9.768], [7.746, 10.481, 6.082], [3.649, 1.097, 5.896], [9.071, 6.394, 5.849], [5.172, 5.077, 10.362], [5.698, 3.324, 12.188], [9.815, 1.931, 7.581], [0.899, 1.515, 5.482], [5.539, 1.106, 13.469], [9.45, 4.824, 7.911], [9.256, 0.728, 8.52], [8.181, 7.773, 8.009], [7.981, 8.925, 5.642], [3.247, 4.274, 11.874], [7.777, 1.775, 12.336], [8.751, 1.072, 5.365], [2.728, 7.985, 12.432], [6.109, 7.806, 9.935], [1.06, 3.016, 9.92], [7.111, 6.575, 19.066], [7.073, 9.215, 24.206], [8.907, 7.635, 19.282], [8.823, 6.631, 23.107], [5.321, 1.379, 23.104], [3.598, 5.163, 20.429], [5.321, 6.628, 23.108], [8.056, 8.699, 17.853], [6.859, 5.176, 20.491], [3.495, 1.331, 19.039], [7.976, 10.345, 16.686], [5.246, 6.393, 21.041], [1.82, 0.01, 24.576], [8.9, 6.167, 20.918], [0.076, 5.222, 22.628], [2.739, 9.047, 19.697], [0.072, 9.218, 24.207], [1.821, 6.629, 23.112], [0.069, 10.472, 22.623], [1.729, 0.966, 20.926], [1.784, 6.536, 20.88], [3.57, 10.467, 22.62], [0.072, 3.965, 24.209], [7.073, 2.492, 22.817], [1.82, 2.816, 24.632], [8.543, 9.151, 20.557], [7.096, 0.122, 20.401], [10.039, 9.866, 16.054], [5.44, 1.18, 21.024], [8.823, 8.066, 24.634], [7.507, 5.868, 15.202], [5.321, 0.008, 24.577], [8.935, 2.63, 18.433], [0.073, 7.748, 22.817], [10.389, 3.473, 19.577], [3.47, 6.575, 18.89], [8.82, 0.008, 24.581], [3.811, 0.022, 20.464], [8.823, 1.38, 23.106], [3.572, 9.215, 24.205], [10.383, 10.461, 20.448], [1.822, 8.069, 24.635], [0.045, 1.037, 18.742], [9.411, 4.084, 17.039], [7.074, 10.465, 22.621], [3.571, 7.741, 22.819], [5.498, 9.44, 19.824], [1.43, 2.691, 17.424], [0.695, 2.388, 14.849], [1.812, 2.525, 19.4], [0.071, 2.5, 22.814], [1.137, 8.784, 15.459], [7.633, 3.709, 19.376], [7.073, 7.742, 22.818], [8.819, 5.258, 24.578], [0.536, 1.232, 16.408], [8.843, 1.215, 20.966], [0.222, 8.731, 19.441], [5.322, 2.816, 24.631], [3.568, 5.215, 22.625], [0.246, 5.134, 20.573], [5.221, 3.99, 20.255], [7.069, 5.216, 22.623], [3.571, 2.492, 22.817], [5.32, 5.257, 24.581], [3.57, 3.964, 24.208], [8.823, 2.816, 24.634], [1.819, 1.381, 23.103], [3.103, 4.013, 18.746], [5.322, 8.067, 24.632], [7.072, 3.964, 24.206], [1.822, 5.259, 24.588], [7.593, 0.862, 18.569], [2.028, 0.071, 15.725], [6.504, 3.116, 15.086], [10.223, 7.252, 15.172], [1.928, 3.938, 20.925], [0.183, 6.294, 18.828], [4.081, 2.248, 15.342], [8.797, 3.525, 14.899], [5.497, 7.879, 18.221], [8.949, 1.652, 16.481], [7.56, 8.89, 15.231], [8.427, 7.38, 14.715], [1.846, 7.908, 17.095], [2.543, 1.46, 13.879], [5.004, 2.833, 18.257], [1.85, 7.591, 18.971], [5.335, 5.08, 15.168], [1.013, 4.748, 16.738], [2.105, 8.858, 13.622]]}, "structure_after_r2SCAN": {"cell_angstrom": [10.5, 10.5, 30.0], "elements": "Si O Si Si Si O O O O Si O O Si O O O O O Si O O Si O O Si Si O Si O Si O O O O Si O O Si O Si O O O Si Si O Si Si Si O Si O O O Si O O O O O O O O Si O O O O O Si O O O Hf Hf Hf Hf Hf Hf O Hf O Hf O O O O O Hf Hf O O O O Hf O O O Hf O O O O O Hf O O O O Hf Hf Hf Hf O O O O O O O O Hf O Hf O O O Hf O O O O Hf O O O O Hf O Hf O O Hf O O O O O O O O Pb Pb O O Ta O Pb Pb Ta Pb Pb O", "tags": "1111011000111011111000110010011000100100011110010011110001100100001101111212212111112121222112222111121212112122121122111121122111221122222212221111111111111111111", "positions_angstrom": [[8.215, 8.894, 11.907], [9.086, 10.217, 12.237], [5.375, 8.677, 11.092], [2.265, 7.264, 9.649], [8.864, 7.868, 6.524], [10.326, 2.007, 11.954], [1.6, 5.944, 10.342], [5.533, 2.681, 6.861], [7.373, 4.471, 6.221], [2.384, 2.802, 9.077], [6.563, 0.93, 16.074], [9.238, 3.909, 10.468], [4.875, 4.712, 11.904], [10.433, 10.126, 8.752], [4.419, 9.774, 10.381], [8.779, 1.152, 9.98], [8.612, 8.375, 10.436], [3.319, 1.715, 9.878], [7.657, 7.476, 9.492], [9.747, 3.645, 5.572], [7.304, 3.575, 8.665], [9.928, 2.061, 5.952], [5.469, 5.68, 13.007], [8.593, 7.716, 12.936], [4.35, 5.27, 8.981], [6.373, 3.944, 7.372], [2.199, 8.358, 10.857], [0.784, 9.171, 7.74], [3.167, 4.187, 8.862], [1.915, 5.404, 11.848], [0.66, 4.453, 12.211], [6.188, 0.344, 5.842], [8.029, 0.079, 7.688], [1.421, 7.861, 8.425], [0.09, 3.382, 11.144], [2.064, 2.247, 7.613], [4.922, 0.519, 8.195], [6.18, 1.869, 12.151], [10.311, 8.581, 6.603], [8.949, 4.845, 6.354], [3.718, 6.763, 9.06], [2.122, 6.646, 12.848], [6.633, 9.269, 11.95], [8.494, 4.55, 9.208], [4.613, 0.743, 9.762], [1.906, 10.106, 7.057], [2.13, 1.106, 6.48], [8.989, 1.184, 11.58], [5.07, 1.144, 6.695], [5.334, 5.141, 7.712], [5.896, 1.927, 14.996], [4.351, 7.987, 12.15], [5.831, 1.3, 10.671], [7.865, 5.913, 9.764], [7.746, 10.481, 6.082], [3.649, 1.097, 5.896], [9.071, 6.394, 5.849], [5.189, 5.046, 10.346], [5.409, 3.247, 12.239], [9.815, 1.931, 7.581], [0.899, 1.515, 5.482], [5.778, 1.105, 13.528], [9.45, 4.824, 7.911], [9.256, 0.728, 8.52], [8.181, 7.773, 8.009], [7.981, 8.925, 5.642], [3.238, 4.495, 11.954], [7.785, 2.029, 12.215], [8.751, 1.072, 5.365], [2.73, 8.107, 12.392], [6.119, 7.834, 9.896], [1.082, 3.045, 9.942], [7.644, 7.003, 19.021], [7.576, 9.714, 24.161], [9.413, 8.094, 19.312], [9.326, 7.13, 23.062], [5.824, 1.878, 23.059], [4.101, 5.628, 20.379], [5.824, 7.128, 23.063], [8.472, 9.208, 17.972], [7.364, 5.649, 20.473], [4.014, 1.762, 18.995], [8.351, 10.731, 16.703], [5.742, 6.879, 20.976], [2.323, 0.509, 24.53], [9.402, 6.65, 20.904], [0.579, 5.722, 22.582], [3.254, 9.502, 19.597], [0.576, 9.717, 24.161], [2.324, 7.128, 23.066], [0.572, 10.971, 22.577], [2.224, 1.443, 20.868], [2.269, 7.009, 20.833], [4.073, 10.966, 22.575], [0.575, 4.465, 24.163], [7.576, 2.991, 22.771], [2.323, 3.315, 24.587], [9.07, 9.61, 20.598], [7.588, 0.544, 20.388], [10.359, 10.241, 16.032], [5.94, 1.644, 20.97], [9.326, 8.566, 24.588], [7.73, 6.103, 15.306], [5.824, 0.507, 24.532], [9.398, 3.038, 18.457], [0.576, 8.247, 22.771], [10.911, 3.91, 19.516], [3.925, 7.0, 18.824], [9.323, 0.507, 24.536], [4.31, 0.461, 20.425], [9.326, 1.879, 23.061], [4.075, 9.714, 24.16], [10.881, 10.928, 20.421], [2.325, 8.568, 24.59], [0.476, 1.432, 18.66], [9.813, 4.447, 17.002], [7.577, 10.964, 22.576], [4.074, 8.241, 22.774], [5.997, 9.868, 19.828], [1.904, 3.087, 17.368], [1.064, 2.798, 14.868], [2.351, 2.997, 19.334], [0.574, 2.999, 22.768], [1.394, 9.105, 15.448], [8.161, 4.156, 19.43], [7.576, 8.241, 22.772], [9.322, 5.757, 24.533], [0.938, 1.6, 16.422], [9.344, 1.694, 20.9], [0.723, 9.188, 19.435], [5.825, 3.315, 24.586], [4.071, 5.714, 22.58], [0.742, 5.573, 20.53], [5.733, 4.453, 20.255], [7.572, 5.715, 22.578], [4.074, 2.992, 22.772], [5.823, 5.756, 24.535], [4.074, 4.463, 24.163], [9.326, 3.316, 24.589], [2.322, 1.88, 23.058], [3.662, 4.424, 18.714], [5.825, 8.566, 24.586], [7.575, 4.463, 24.161], [2.325, 5.758, 24.542], [8.016, 1.335, 18.56], [2.338, 0.39, 15.644], [6.855, 3.265, 14.892], [10.476, 7.548, 15.252], [2.432, 4.416, 20.871], [0.646, 6.738, 18.806], [4.42, 2.538, 15.272], [9.162, 3.804, 14.872], [5.998, 8.311, 18.198], [9.345, 2.027, 16.46], [7.864, 9.129, 15.378], [8.664, 7.602, 14.818], [2.224, 8.306, 17.048], [2.846, 1.794, 13.838], [5.6, 3.235, 18.321], [2.326, 8.032, 18.936], [5.588, 5.141, 15.119], [1.378, 5.121, 16.62], [2.234, 9.081, 13.555]]}, "run_times": ["melt and quench of 2 cells with the learned potential PET-MAD, 64 runs (163 atoms): 2,686 to 6,185 s each on 4 vCPUs (AMD EPYC).", "r²SCAN relaxation, 128 runs (163 atoms): 104 to 767 s each on 16 vCPUs (AMD EPYC, Intel Xeon).", "HSE06 single point, 4 runs (163 atoms): 394 to 766 s each on 16 vCPUs (AMD EPYC, Intel Xeon)."]}